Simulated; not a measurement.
{"material": "amorphous SiO₂/largely crystalline HfO₂ with an oxide layer of 75% Lu and 25% Sc", "family": "dipole layers between amorphous silica and largely crystalline hafnia", "design": {"dopant": "Sc", "codopant": "Lu", "share": 75}, "added_cations_1e14_per_cm2": {"Lu": 5.44, "Sc": 1.81}, "method": "Learned potentials made this structure. NEP89 quenched the two films, and PET-MAD relaxed them, and then, with every mass set to 25 u, melted the middle of the stack at 5000 K, held it at 3200 K for 4.5 ps, cooled it to 1400 K in 9 ps and then to 100 K, and relaxed it. r²SCAN at 500 eV (PAW, Γ point, dipole correction) then relaxed it for up to 12 steps, towards 0.12 eV/Å. Atoms tagged 0 stayed where the potentials put them, and those tagged 2 moved as one body. The undoped stacks' and crystalline oxides' values were calculated beforehand in the DFT code, with the same PAW files. A threshold shift is the vacuum step of a blank, which is the same stack with a layer of HfO₂, less this stack's.", "check_against_measurements": "This method missed its check: for six elements, differences between mean shifts were 0.32 V off, where 0.25 was allowed and predicting no change gives 0.44. That supports a large change's direction, and not its size. The other quantities are unchecked. No measured shift was compared for Lu. Measured with Sc alone, in other stacks: −0.05 V for a whole film of its oxide, with fixed charge taken out (Adachi et al., ECS Transactions 11(4), 157, 2007).", "limits": "There is no silicon channel, gate metal or fixed charge, and the layer was put at the interface by hand. The potentials have no explicit long-range electrostatics. PET-MAD's energies favour large dipoles more than r²SCAN's do, so it probably exaggerates differences between layers. The slab's free faces can set its gap. The melt's height is fixed by an assumed volume for each oxide, which the added thickness mostly repeats.", "note": "This is one small glass. Its step scatters from glass to glass by 0.6 to 1.2 V, depending on the layer, so only the mean of many is a prediction. A state's shares are as the DFT code divides it among the atoms, and another division would give other shares.", "zero_of_the_shifts": "The blank only adds HfO₂ to HfO₂, which should shift nothing, yet its vacuum step lies 0.26 ± 0.05 V from that of the stack with no layer, for an unknown cause. So the zero of these shifts is unsure by about that much, and those from the blank were mostly more negative than the measured ones. This layer's mean shift is negative from the blank and positive from the stack with no layer, so the calculation doesn't show which way it moves a threshold.", "threshold_shift_of_all_cells_V": {"mean": -0.256, "standard_error": 0.078, "cells": 124, "mean_from_the_stack_with_no_layer": 0.012}, "r2SCAN": {"vacuum_step_hafnia_less_silica_eV": -0.507, "slab_gap_eV": 4.236, "highest_filled_state_shares": {"O": 0.85, "Si": 0.0, "Hf": 0.03, "Lu": 0.11, "Sc": 0.0}, "lowest_empty_state_shares": {"O": 0.25, "Si": 0.04, "Hf": 0.01, "Lu": 0.03, "Sc": 0.67}, "threshold_shift_V": -0.889, "largest_force_left_eV_per_angstrom": 0.205, "dopants": {"Lu": {"effective_coordination_number": 5.41, "oxygen_bond_angstrom": 2.221, "share_of_its_oxygens_on_Si": 0.68, "share_of_its_oxygens_on_Hf": 0.45}, "Sc": {"effective_coordination_number": 4.41, "oxygen_bond_angstrom": 2.043, "share_of_its_oxygens_on_Si": 0.7, "share_of_its_oxygens_on_Hf": 0.3}}, "Si_O_Si_bridges": 37, "oxygens_on_one_Si": 22, "O_O_bonds": 0}, "structure_from_the_learned_potentials": {"cell_angstrom": [10.5, 10.5, 29.0], "elements": "O O Si O Si O O O O O Si Si O O O O O O O Si O O Si O O O O O Si O O O O Si O Si O Si O O Si O O O Si O O O Si O Si Si Si Si Si O O O O O O O O O Si Si Si Si O Si O Si O O O Hf O O O O O O O Hf Hf O O O O O Hf Hf O O O O O O Hf Hf O O Hf O Hf O O Hf Hf O Hf Hf O O Hf O Hf O O Hf O O O O O O Hf O Hf O O Hf O O O Hf O Hf Hf O O Hf Hf O O O Lu O O O O O Sc Lu O Lu Sc Lu O O Lu O Lu O", "tags": "11101100100001111100010011001010101110101001101101000000001100000111111121221212111222211121221111211111122112211222122221212222112211121122211211111111111111111111", "positions_angstrom": [[3.812, 4.221, 11.375], [10.361, 4.015, 9.44], [2.122, 0.698, 9.471], [2.556, 7.418, 8.698], [9.312, 3.103, 16.21], [0.576, 3.434, 11.904], [2.048, 0.667, 7.871], [3.734, 3.728, 5.938], [1.883, 9.562, 9.808], [0.396, 8.59, 7.654], [4.088, 7.032, 8.348], [5.14, 9.681, 6.819], [4.251, 5.845, 7.26], [4.612, 9.837, 11.903], [0.411, 10.399, 16.507], [9.5, 4.433, 15.293], [0.372, 7.472, 10.196], [2.685, 6.45, 11.648], [7.866, 5.01, 7.549], [4.957, 4.532, 6.622], [5.914, 10.472, 8.02], [8.232, 0.028, 9.266], [1.022, 4.642, 8.511], [4.654, 8.32, 7.558], [6.495, 1.112, 10.743], [6.356, 8.975, 10.2], [7.579, 8.41, 7.849], [7.849, 2.363, 8.288], [10.495, 2.809, 10.578], [9.134, 9.117, 5.777], [8.651, 3.425, 17.705], [1.551, 3.405, 7.6], [6.772, 3.805, 9.956], [1.189, 8.236, 9.002], [9.118, 8.364, 11.888], [0.106, 7.673, 11.862], [5.354, 6.319, 14.822], [7.139, 3.821, 8.368], [4.74, 1.422, 13.849], [9.204, 5.132, 5.406], [3.376, 5.531, 10.529], [6.347, 9.361, 5.743], [3.873, 10.435, 6.146], [2.298, 5.009, 9.435], [6.113, 10.072, 11.374], [7.524, 7.031, 5.662], [2.783, 5.531, 14.735], [0.883, 1.563, 10.026], [2.306, 0.413, 6.288], [3.52, 1.305, 9.955], [7.704, 5.474, 6.0], [7.001, 9.549, 8.844], [0.225, 5.644, 5.793], [2.143, 3.384, 6.058], [7.676, 8.526, 6.224], [5.615, 3.677, 7.839], [6.231, 4.824, 5.594], [2.024, 1.841, 5.554], [4.572, 6.401, 9.776], [9.002, 2.15, 10.747], [0.423, 7.21, 5.337], [0.58, 5.734, 7.387], [1.295, 9.807, 5.622], [1.266, 4.502, 5.229], [0.193, 8.676, 6.062], [3.794, 6.805, 14.839], [6.648, 7.276, 15.065], [7.922, 1.558, 9.74], [7.679, 6.69, 16.148], [8.224, 8.691, 13.191], [8.495, 1.721, 15.854], [3.466, 1.678, 14.785], [9.223, 7.009, 21.937], [5.709, 8.116, 17.998], [7.474, 9.762, 23.71], [5.726, 8.473, 23.33], [3.951, 8.292, 19.893], [2.228, 4.489, 21.747], [3.895, 5.633, 20.018], [3.978, 2.079, 23.769], [2.33, 2.739, 18.178], [5.688, 5.676, 18.118], [4.025, 3.119, 19.887], [9.23, 3.23, 23.335], [0.475, 0.645, 22.236], [5.732, 4.481, 21.75], [0.479, 2.079, 23.764], [7.598, 8.3, 19.882], [2.457, 0.14, 17.933], [5.755, 2.985, 18.082], [9.224, 8.474, 23.329], [9.133, 9.574, 19.561], [3.971, 9.763, 23.705], [7.475, 7.321, 23.757], [2.184, 5.425, 17.937], [0.328, 8.352, 19.636], [9.301, 5.951, 18.172], [8.714, 8.729, 17.68], [7.475, 5.89, 22.23], [7.41, 1.798, 18.447], [7.518, 0.446, 20.081], [0.135, 6.399, 12.908], [7.425, 7.021, 18.293], [2.251, 8.143, 18.129], [2.306, 9.49, 19.709], [3.973, 7.323, 23.756], [3.976, 4.518, 23.702], [0.695, 1.423, 18.187], [0.582, 6.848, 18.317], [0.471, 9.764, 23.701], [3.974, 5.892, 22.23], [1.962, 9.184, 16.373], [7.464, 5.661, 20.014], [7.48, 2.077, 23.771], [3.976, 0.645, 22.242], [0.477, 4.52, 23.698], [4.094, 6.983, 18.357], [5.729, 9.732, 21.752], [2.226, 7.011, 21.932], [5.73, 3.227, 23.337], [2.228, 1.759, 21.948], [2.416, 2.824, 14.247], [5.725, 7.005, 21.94], [3.896, 0.42, 20.047], [2.223, 9.735, 21.747], [9.228, 4.484, 21.747], [2.228, 3.231, 23.333], [5.729, 1.756, 21.955], [4.17, 1.708, 18.356], [0.297, 3.088, 19.49], [9.226, 1.76, 21.951], [7.477, 0.642, 22.244], [0.562, 5.593, 20.057], [7.037, 9.754, 12.694], [9.084, 9.122, 14.472], [2.224, 8.475, 23.326], [3.003, 0.041, 15.089], [5.729, 4.326, 19.619], [0.475, 5.894, 22.225], [7.48, 4.518, 23.705], [9.22, 9.734, 21.75], [2.212, 4.185, 19.659], [9.184, 4.369, 19.561], [0.476, 7.324, 23.752], [6.299, 8.829, 15.259], [5.828, 0.509, 18.021], [4.959, 2.725, 10.421], [9.207, 0.731, 18.216], [0.393, 2.718, 16.543], [3.677, 7.99, 13.692], [1.193, 8.763, 12.38], [0.586, 7.498, 16.262], [8.971, 10.196, 16.228], [2.249, 3.829, 16.256], [3.557, 7.636, 16.208], [9.596, 6.512, 14.992], [2.971, 8.457, 11.86], [5.77, 9.533, 19.611], [7.59, 7.227, 13.665], [0.621, 0.372, 19.999], [1.905, 4.603, 12.902], [7.52, 3.136, 19.942], [4.895, 9.842, 14.14], [3.793, 2.27, 16.274]]}, "structure_after_r2SCAN": {"cell_angstrom": [10.5, 10.5, 29.0], "elements": "O O Si O Si O O O O O Si Si O O O O O O O Si O O Si O O O O O Si O O O O Si O Si O Si O O Si O O O Si O O O Si O Si Si Si Si Si O O O O O O O O O Si Si Si Si O Si O Si O O O Hf O O O O O O O Hf Hf O O O O O Hf Hf O O O O O O Hf Hf O O Hf O Hf O O Hf Hf O Hf Hf O O Hf O Hf O O Hf O O O O O O Hf O Hf O O Hf O O O Hf O Hf Hf O O Hf Hf O O O Lu O O O O O Sc Lu O Lu Sc Lu O O Lu O Lu O", "tags": "11101100100001111100010011001010101110101001101101000000001100000111111121221212111222211121221111211111122112211222122221212222112211121122211211111111111111111111", "positions_angstrom": [[3.714, 4.416, 11.504], [10.322, 4.018, 9.387], [2.118, 0.772, 9.476], [2.556, 7.418, 8.698], [9.508, 3.698, 16.033], [0.551, 3.564, 11.834], [2.048, 0.667, 7.871], [3.734, 3.728, 5.938], [1.934, 9.593, 9.784], [0.396, 8.59, 7.654], [4.088, 7.032, 8.348], [5.14, 9.681, 6.819], [4.251, 5.845, 7.26], [4.589, 10.049, 11.755], [0.596, 11.001, 16.304], [9.771, 4.984, 15.074], [0.318, 7.587, 10.201], [2.602, 6.672, 11.551], [7.866, 5.01, 7.549], [4.957, 4.532, 6.622], [5.914, 10.472, 8.02], [8.176, 0.073, 9.308], [1.022, 4.642, 8.511], [4.654, 8.32, 7.558], [6.46, 1.146, 10.683], [6.34, 8.95, 10.188], [7.579, 8.41, 7.849], [7.849, 2.363, 8.288], [10.452, 2.843, 10.557], [9.134, 9.117, 5.777], [8.857, 4.09, 17.507], [1.551, 3.405, 7.6], [6.738, 3.649, 9.988], [1.189, 8.236, 9.002], [9.136, 8.733, 11.813], [0.077, 7.968, 11.82], [5.385, 6.658, 14.728], [7.139, 3.821, 8.368], [4.64, 1.968, 13.317], [9.204, 5.132, 5.406], [3.329, 5.634, 10.543], [6.347, 9.361, 5.743], [3.873, 10.435, 6.146], [2.251, 5.05, 9.472], [6.104, 10.138, 11.256], [7.524, 7.031, 5.662], [2.783, 6.022, 14.597], [0.833, 1.579, 10.015], [2.306, 0.413, 6.288], [3.454, 1.43, 10.068], [7.704, 5.474, 6.0], [7.001, 9.549, 8.844], [0.225, 5.644, 5.793], [2.143, 3.384, 6.058], [7.676, 8.526, 6.224], [5.615, 3.677, 7.839], [6.231, 4.824, 5.594], [2.024, 1.841, 5.554], [4.566, 6.435, 9.784], [8.976, 2.176, 10.768], [0.423, 7.21, 5.337], [0.58, 5.734, 7.387], [1.295, 9.807, 5.622], [1.266, 4.502, 5.229], [0.193, 8.676, 6.062], [3.848, 7.238, 14.718], [6.666, 7.646, 14.936], [7.845, 1.645, 9.759], [7.738, 7.188, 16.046], [8.247, 9.042, 13.119], [8.658, 2.343, 15.686], [3.536, 2.224, 14.508], [9.44, 7.728, 21.75], [5.898, 8.78, 17.828], [7.69, 10.481, 23.523], [5.942, 9.192, 23.144], [4.151, 8.979, 19.726], [2.444, 5.208, 21.56], [4.085, 6.316, 19.839], [4.194, 2.798, 23.582], [2.559, 3.371, 17.989], [5.882, 6.339, 17.97], [4.236, 3.796, 19.687], [9.446, 3.95, 23.148], [0.691, 1.364, 22.049], [5.948, 5.2, 21.563], [0.696, 2.798, 23.577], [7.797, 8.984, 19.728], [2.644, 0.778, 17.733], [5.96, 3.65, 17.892], [9.44, 9.193, 23.142], [9.314, 10.248, 19.398], [4.187, 10.482, 23.518], [7.691, 8.041, 23.57], [2.367, 6.051, 17.756], [0.51, 9.056, 19.43], [9.516, 6.619, 17.934], [8.86, 9.387, 17.495], [7.692, 6.609, 22.044], [7.623, 2.468, 18.251], [7.725, 1.149, 19.89], [0.067, 6.726, 12.885], [7.606, 7.688, 18.144], [2.449, 8.789, 17.984], [2.518, 10.171, 19.536], [4.189, 8.043, 23.57], [4.192, 5.238, 23.515], [0.908, 2.061, 18.035], [0.798, 7.5, 18.171], [0.687, 10.484, 23.514], [4.19, 6.611, 22.044], [2.119, 9.78, 16.221], [7.695, 6.349, 19.823], [7.696, 2.796, 23.584], [4.192, 1.364, 22.056], [0.693, 5.239, 23.511], [4.289, 7.648, 18.195], [5.946, 10.451, 21.565], [2.442, 7.731, 21.746], [5.946, 3.946, 23.15], [2.444, 2.478, 21.761], [2.392, 3.31, 14.117], [5.941, 7.725, 21.753], [4.106, 1.119, 19.835], [2.439, 10.454, 21.56], [9.444, 5.203, 21.56], [2.445, 3.95, 23.146], [5.945, 2.475, 21.768], [4.392, 2.365, 18.144], [0.518, 3.78, 19.286], [9.442, 2.479, 21.764], [7.693, 1.362, 22.057], [0.764, 6.283, 19.878], [7.0, 10.008, 12.615], [9.09, 9.547, 14.384], [2.441, 9.195, 23.139], [3.144, 0.599, 14.868], [5.939, 4.985, 19.445], [0.691, 6.613, 22.038], [7.696, 5.237, 23.518], [9.436, 10.454, 21.563], [2.431, 4.847, 19.482], [9.394, 5.049, 19.368], [0.692, 8.043, 23.566], [6.232, 9.18, 15.056], [6.053, 1.17, 17.812], [4.847, 2.674, 11.075], [9.421, 1.378, 18.022], [0.57, 3.301, 16.394], [3.741, 8.382, 13.545], [1.202, 9.012, 12.33], [0.76, 8.147, 16.121], [9.167, 10.811, 16.062], [2.418, 4.397, 16.088], [3.682, 8.144, 16.054], [9.689, 7.094, 15.01], [2.943, 8.674, 11.694], [5.97, 10.214, 19.428], [7.648, 7.571, 13.578], [0.839, 1.073, 19.837], [1.613, 4.99, 12.859], [7.737, 3.825, 19.74], [4.901, 10.233, 13.922], [4.016, 2.818, 15.959]]}, "run_times": ["melt and quench of 2 cells with the learned potential PET-MAD, 64 runs (164 atoms): 2,024 to 5,140 s each on 4 vCPUs (AMD EPYC, Intel Xeon).", "r²SCAN relaxation, 128 runs (164 atoms): 130 to 1,020 s each on 16 vCPUs (AMD EPYC, Intel Xeon).", "HSE06 single point, 4 runs (164 atoms): 425 to 596 s each on 16 vCPUs (AMD EPYC)."]}